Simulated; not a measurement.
{"formula": "Ba5Sr6", "space_group": "Immm", "property": "orbital make-up of the electronic states", "method": {"name": "r²SCAN, with Löwdin's projections of the states", "program": "our DFT code", "known_error": "In our tests on 61 crystals, our DFT code and VASP agreed within 0.05 eV on a centre and 1 point on a share nine times in ten, but another choice of orbitals often changes a share by 10 to 60% of itself, and typically moves a centre by 0.1 eV, or by 0.3 for an early metal's d and 0.7 for a metal's p."}, "notes": ["Our DFT code projects the states on free atoms' orbitals, made orthogonal by Löwdin's method, and our own script averages over energy, so counts and shares are approximate.", "A shell's centre is the mean energy of the middle 80% of its filled states, over all its element's atoms, and its marks are the means around their 10% and 90% points. Its count includes its share of the bonds, so a formally empty shell has one too.", "Energies are from the Fermi level, and states are counted down to −17 eV. A shell may have gaps between its marks, so its centre is a mean and needn't be a level. Weight in a distant band can pull a mark far out, and the centre too.", "Densities of states are of both spins, and are converged to about 5%, except beside narrow peaks and in dips. Those at the Fermi level are averaged over about 0.1 eV, so beside a steep edge they take in its tail.", "The rest of the states lies in shells that aren't named, such as most elements' outer s, or in no orbital, as between the atoms. Most metals' empty p shells aren't projected on, so their neighbours' counts and shares take in part of that weight.", "The empty d shells of Ba and Sr are projected on for the shares, and not for the counts.", "The d shells of Ba and Sr are wide enough to take in part of the neighbours' states, so their weight at the Fermi level can be too high.", "These states are calculated without spin–orbit coupling, which would split Ba 5p."], "caution": "The crystal's structure or ground state is in some doubt; see the notes after the results.", "values": {"filled_shells": {"Ba 5p": {"electrons_per_atom": 6.0, "centre_eV": -14.77, "lower_mark_eV": -14.9, "upper_mark_eV": -14.6}}, "states_at_the_fermi_level_per_eV_per_atom": 0.82, "mean_states_per_eV_per_atom_in_ranges_from_the_fermi_level": {"−1.5 to 0 eV": 0.97, "−0.3 to 0 eV": 0.86, "0 to 0.3 eV": 1.25, "0 to 1.5 eV": 1.77}, "shares_at_the_fermi_level_percent": {"Ba 5d": 43, "Sr 4d": 39, "the rest": 18}, "states_at_the_fermi_level_per_eV_per_atom_of_its_element": {"Ba 5d": 0.77, "Sr 4d": 0.59}}, "structure": {"cell": {"a": 6.96, "b": 10.643, "c": 18.72}, "sites": [["Ba", "2a", 0, 0, 0], ["Ba", "4i", 0, 0, 0.2885], ["Ba", "4j", 0.5, 0, 0.1494], ["Sr", "4h", 0, 0.1896, 0.5], ["Sr", "8l", 0, 0.3079, 0.1302]], "relaxed_in": "r²SCAN", "starting_structure": "a calculated one from the Alexandria database"}, "ground_state": {"method": "r²SCAN", "program": "our DFT code", "energy_above_hull_meV_per_atom": 71, "magnetic_order": "ferrimagnetic", "kind_of_order_is_decided_in_this_method": false}, "notes_on_the_results": {"notes": ["Within 1.5 eV of the Fermi level the density of states, per eV and atom and averaged over about 0.1 eV, is highest (2.27) at +0.80 eV. Within 1.5 eV of the Fermi level it is lowest (0.59) at the lower end of that range.", "The remaining notes are on the crystal's structure and ground state.", "DFT often gives a metal weak moments that the real one lacks, so this one's may not be real."]}, "run_times": {"this_property": ["Our DFT code, r²SCAN single point with density of states, 4 runs (11 atoms, 6×6×6 k-mesh, 10×10×10 k-mesh for the density of states, spin-polarised): 7.3 to 16 min each on 16 vCPUs, summing to 46 min.", "Our DFT code, r²SCAN single point with density of states, 4 runs (11 atoms, 8×8×8 k-mesh, 10×10×10 k-mesh for the density of states, spin-polarised): 6.7 to 16 min each on 32 vCPUs (AMD EPYC), summing to 48 min.", "Together these used 38 vCPU-hours.", "Of these, the runs added for the analysis of the shells (methods run: r²SCAN) used 18 vCPU-hours.", "Of these, the runs added for the analysis of the Fermi level (methods run: r²SCAN) used 20 vCPU-hours.", "A calculation may also rest on runs that weren't added for it."]}}